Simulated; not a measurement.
{"formula": "V3O5", "space_group": "P-1", "property": "vacancy", "of": {"defect": "O vacancy", "site": ["O", "2i", 0.2673, 0.8333, 0.5516], "charge": 0}, "method": {"name": "r²SCAN+U (U = 1 eV on V) supercell, relaxed in a fixed cell", "program": "dft"}, "notes": ["It is in a ferromagnetic supercell of 96 atoms that repeats every 10.2 Å.", "With a U, the energy of elemental O has a shift that is fitted to measured formation enthalpies.", "In the compound the chemical potential of O is at most its element's, and wherever it is lower, the vacancy costs less by as much.", "Only the neutral defect was calculated, though in a crystal with a gap a charged one may cost less.", "An element's sites are numbered in the order in which the structure lists them.", "The remaining notes are on the crystal's structure and ground state.", "In our tests on oxides, the gap in r²SCAN with a U missed measured ones by 0.5 eV on average, and was about as often too wide as too narrow.", "r²SCAN+U can choose the wrong magnetic order, or give one to a crystal that really has none.", "With a U, an order of the d orbitals can distort a crystal far more than it really does."], "values": {"formation_energy_with_its_atom_put_in_its_element_eV": 5.11, "element_as": "O₂'s fitted energy", "change_of_net_moment_muB": 2.0}, "structure": {"cell": {"a": 5.086, "b": 5.62, "c": 6.948, "alpha": 108.93, "beta": 90.8, "gamma": 116.69}, "sites": [["V", "1a", 0, 0, 0], ["V", "1b", 0, 0, 0.5], ["V", "2i", 0.3618, 0.733, 0.2758], ["V", "2i", 0.3721, 0.738, 0.7769], ["O", "2i", 0.0502, 0.3957, 0.1647], ["O", "2i", 0.1926, 0.9921, 0.2485], ["O", "2i", 0.2673, 0.8333, 0.5516], ["O", "2i", 0.3471, 0.3728, 0.6613], ["O", "2i", 0.4168, 0.1532, 0.939]], "relaxed_in": "r²SCAN+U (U = 1 eV on V)", "starting_structure": "a calculated one from the Materials Project"}, "ground_state": {"method": "r²SCAN+U", "program": "dft", "energy_above_hull_meV_per_atom": 0, "magnetic_order": "ferromagnetic"}, "notes_on_the_results": {"notes": ["Of the sites that DFT relaxed, the cheapest is O3.", "Relaxing moves the nearest atoms: 4 V by 0.11 Å outwards on average.", "The crystal's gap in r²SCAN+U is 0.50 eV, and the vacancy leaves no level deep in it, and no free electrons or holes. Its filled levels lie up to about 0.1 eV above the valence band, so any electrons that it frees lie there or lower.", "Taken as a simple anion's, the vacancy frees two electrons. A U can hold them on single atoms, so relaxations were started with them on chosen atoms, and with none chosen. In the lowest, they go mainly to 1 V at 1.9 Å and 1 V at 3.9 Å from the empty site. The moment within those atoms' spheres is 1.3 to 1.5 μB, against 0.9 in the crystal. Of the three starts, one ended in that state. The start on 2 V at 1.9 Å ended with them partly on 1 V at 1.9 Å, 0.23 eV higher. The start on 1 V at 1.9 Å and 1 V at 3.4 Å ended with them partly on 1 V at 1.9 Å, 0.23 eV higher. Other placements may be lower.", "A learned potential (PET-OMat) gave DFT its first guesses, and found no other low minimum by pushing the atoms around this vacancy. Also relaxed: O4, 0.08 eV higher (its largest move is V's 0.24 Å); O1, 0.26 eV higher (its largest move is V's 0.12 Å); O5, 0.26 eV higher (its largest move is O's 0.16 Å); O2, 0.27 eV higher.", "The remaining notes are on the crystal's structure and ground state.", "The crystal's relaxation began in space group C2/c with 16 atoms in the primitive cell, and didn't keep that symmetry.", "The gap depends on the magnetic order: on the k-points of the final runs in r²SCAN+U, an order with opposed spins at +9.7 meV per V has a gap about 0.3 eV wider than the given order's."]}, "run_times": {"this_property": ["The learned potential PET-OMat, relaxations of a supercell with a vacancy (95 atoms, 5 defect positions): 2.0 min on 16 vCPUs (AMD EPYC).", "r²SCAN+U relaxation in a fixed cell, 17 runs (12 k-points, spin-polarised): from 4.1 min (96 atoms, 6 steps) to 18 min (95 atoms, 14 steps) on 16 vCPUs, summing to 2.1 h.", "r²SCAN+U single point, 4 runs (spin-polarised): from 18 s (32 atoms, 36 k-points) to 7.2 min (95 atoms, 48 k-points) on 16 vCPUs, summing to 15 min.", "Together these used 38 vCPU-hours.", "Its runs, timed or not, include those on the perfect crystal, but not any shared ones behind its element's energy."]}}